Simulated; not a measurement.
{"film": "amorphous In–Ga–Zn oxide (In:Ga:Zn = 4:1:1)", "defect": "one added H", "method": "Plane-wave PAW DFT in VASP 6.6.1, with the potentials In_d, Ga_d_GW, Zn, O and H, at 450 eV, in a periodic amorphous cell of about 72 metal atoms, made self-consistent at the one k-point (¼, ¼, ¼). Each run begins with a rough one in PBEsol, which in a charged cell gives a BRMIX warning, as it starts from neutral atoms. Every run is a single point at a structure that r²SCAN relaxed in our DFT code, in a cell that a learned potential had quenched. A defect's structure is a minimum from a search about one site. It needn't be the lowest there, nor its charge the stable one. The cell has one defect for about 100 O, and a uniform background cancels any charge. Its O are matched to the perfect film's by the least movement, which also names any vacant site, and a distance from the defect is from the nearest of that site and its H. r²SCAN and LAK are meta-GGAs, and HSE06 is a screened hybrid. A quadrupole coupling, as NMR sees it, is C_Q = eQV_zz/h, where V_zz is the largest principal value in size of the electric field gradient at the nucleus, with the atoms at rest and no spin. η is that tensor's asymmetry, from 0 to 1, and near 1 the sign of C_Q means little. Q is 2.85783 for ²H, −25.58 for ¹⁷O, 772 for ¹¹⁵In, 107 for ⁷¹Ga and 122 for ⁶⁷Zn, in mb (Pyykkö, Mol. Phys. 116, 1328, 2018), the last good to 8%. The cores are frozen, so their polarisation is left out. The atoms described are any H, any hydroxyl's O, the nearest metal to any H on metal and, where electrons are trapped, the nearby metal or pair of metals whose spheres gain most s electrons in r²SCAN. Beside an H, those must also match the metals that hold the electrons in our DFT code. If that leaves no O or no metal, the most changed one is added, which is that within 4 Å whose 1s level the defect moves most, up or down. In, Ga and Zn count as bonded to O within 2.65, 2.35 and 2.5 Å, and to H within 2.45, 2.2 and 2.25, and H to O within 1.3.", "film's_making": "The film is modelled by 7 cubic, periodic and stoichiometric cells of 174 atoms, with no surface and no hydrogen of their own. A learned potential cooled each from a melt, at 10 K/ps from 1,900 to 700 K, at no pressure. 1 more of this film's cells was dropped for beginning to crystallise. r²SCAN relaxed the cells to zero pressure, though a cube keeps a shear stress of about 1 GPa, and aged them: it put a vacancy (neutral, and +2) or a proton at each O, or a hydride beside each metal atom, relaxed, undid that and relaxed again, and kept any form that was over 0.04 eV lower with no O–O or metal–metal bond. A wider search can still find lower ones. A sputtered or ALD film isn't made so, and its structure may differ.", "known_errors": "Against PySCF's r²SCAN with all electrons in 11 small molecules, the gradients at In, Ga and Zn were on average 10 to 12% too small with the usual potentials, and 2 to 4% with semicore ones, which free the next s and p shells. With either they were about 4% too small at O, and 3% too large at H. In four cells of amorphous InGaZnO₄, semicore potentials raised In's by 10%, Ga's by 9% and Zn's by 4%. No value here is corrected for that. In five defects' cells with the usual potentials, a cutoff of 600 eV or four k-points moved an element's in r²SCAN by under 1% on average. No larger cell was tried, and no second code has repeated a film.", "lab_check": "Against seven measured couplings of Zn, Ga and O in crystalline oxides and hydroxides, r²SCAN's median miss was 20%, which misses our bar of 15%, LAK's 20% and HSE06's 18%. r²SCAN's were 20 to 26% too small at three Ga, 43% at the one Zn, and up to 17% too large at three O. With semicore potentials, which we tried afterwards, its median miss was 18%. We found none at In or H, or in a film.", "series": "Quadrupole couplings: added H atoms in amorphous In–Ga–Zn oxide (In:Ga:Zn = 4:1:1)", "cell": {"name": "cell 4, site 98", "atoms_with_no_defect": "In48 Ga12 Zn12 O102", "side_Å": 13.05, "film's_density_g/cm³": 6.37}, "charge": "+1", "hydrogen_is": "a hydroxyl", "atoms_within_4_Å_of_the_defect_or_described_below,_by_their_numbers_in_this_cell,_xyz_in_Å": "H 174: 0.00 0.00 0.00; O 73: -0.01 -0.70 0.68; O 135: -1.93 1.45 0.42; O 114: 0.34 1.06 -2.31; In 27: -1.18 -2.29 -0.29; Zn 61: 2.18 -1.03 0.96; In 37: -1.38 0.24 2.30; O 118: 0.90 2.65 0.29; In 26: -0.63 2.49 -1.17; O 123: -0.49 -2.02 -2.30; Ga 57: -3.11 0.51 -0.74; O 98: 0.48 0.85 3.13; O 90: -3.01 -1.28 -0.57; In 22: 1.79 2.06 2.03; O 116: 3.15 0.63 1.26; O 77: 0.66 -3.44 -0.19; In 34: 0.71 -0.76 -3.41; O 160: -2.48 1.05 -2.40; O 95: 1.80 -1.92 2.63; O 153: 3.27 -1.74 -0.52; O 97: 3.10 1.17 -1.75", "nuclei": [{"nucleus": "²H of atom 174", "is": "a hydroxyl's H", "neighbours_(and_how_many_O_each_metal_has)": "nearest O at 0.974 and 2.45 Å; its O has In at 2.20 Å (6 O), Zn at 2.23 Å (4 O), In at 2.33 Å (6 O)", "C_Q_MHz": {"r²SCAN": 0.28, "LAK": 0.281, "HSE06": 0.282}, "η": {"r²SCAN": 0.01, "LAK": 0.01, "HSE06": 0.01}}, {"nucleus": "¹⁷O of atom 73", "is": "a hydroxyl's O", "neighbours_(and_how_many_O_each_metal_has)": "In at 2.20 Å (6 O), Zn at 2.23 Å (4 O), In at 2.33 Å (6 O); H at 0.974 Å", "from_the_defect_Å": 0.97, "in_the_perfect_film": "Zn at 2.05 Å (4 O), In at 2.07 Å (6 O), In at 2.12 Å (6 O)", "moved_from_there_Å": 0.46, "in_the_perfect_film_in_r²SCAN": {"C_Q_MHz": 4.52, "η": 0.29}, "C_Q_MHz": {"r²SCAN": -5.87, "LAK": -6.2, "HSE06": -5.84}, "η": {"r²SCAN": 0.2, "LAK": 0.19, "HSE06": 0.18}}, {"nucleus": "¹¹⁵In of atom 37", "is": "the most changed metal within 4 Å", "neighbours": "O at 2.12, 2.12, 2.15, 2.30, 2.33 and 2.42 Å; nearest metal In at 3.18 Å", "from_the_defect_Å": 2.7, "in_the_perfect_film": "O at 2.12, 2.15, 2.16, 2.20, 2.32 and 2.44 Å; nearest metal In at 3.17 Å", "moved_from_there_Å": 0.12, "in_the_perfect_film_in_r²SCAN": {"C_Q_MHz": 269, "η": 0.15}, "C_Q_MHz": {"r²SCAN": -233, "LAK": -234, "HSE06": -248}, "η": {"r²SCAN": 0.72, "LAK": 0.71, "HSE06": 0.7}}], "other_atoms_within_4_Å": {"columns": "the atom (and its neighbours), its distance from the defect in Å, C_Q in MHz in the perfect film in r²SCAN, the same here in r²SCAN, LAK and HSE06, and η here in r²SCAN", "rows": ["O 135 (In3Ga) 2.45 2.29 2.25 2.13 2.34 0.75", "O 114 (In3) 2.56 5.43 5.53 5.12 5.87 0.91", "In 27 (6 O) 2.60 159 -135 -134 -143 0.31", "Zn 61 (4 O) 2.60 -15.5 25.2 25.8 25.8 0.65", "O 118 (In3) 2.81 6.07 6.04 5.60 6.33 0.60", "In 26 (5 O, was 6 O) 2.82 236 222 221 233 0.81", "O 123 (In2Ga) 3.10 4.88 4.79 4.48 5.05 0.39", "Ga 57 (4 O) 3.24 -18.9 -17.8 -17.8 -18.6 0.29", "O 98 (In3Zn) 3.28 1.50 1.97 1.86 2.03 0.83", "O 90 (In2Ga) 3.32 4.95 5.17 4.87 5.34 0.60", "In 22 (5 O) 3.40 146 -151 -152 -158 0.98", "O 116 (In2Zn2) 3.45 1.98 1.99 1.86 2.09 0.41", "O 77 (In3Ga) 3.51 2.96 -2.82 -2.70 -2.96 0.84", "In 34 (6 O) 3.57 208 217 215 225 0.15", "O 160 (In2Ga, was In3Ga) 3.61 -3.24 -3.29 -3.08 -3.44 0.82", "O 95 (In2Zn2) 3.72 2.17 -2.01 -1.95 -2.03 0.76", "O 153 (In2GaZn) 3.74 1.67 1.97 1.85 2.02 0.33", "O 97 (In2Ga) 3.75 5.93 5.96 5.57 6.22 0.22"]}, "run_times": ["r²SCAN ground state, with core levels and field gradients, in VASP, 2 runs (174 to 175 atoms): 749 to 780 s each on 16 vCPUs (AMD EPYC).", "LAK ground state, with core levels and field gradients, in VASP (175 atoms): 835 s on 16 vCPUs (AMD EPYC).", "HSE06 ground state, with core levels and field gradients, in VASP (175 atoms): 4,352 s on 16 vCPUs (AMD EPYC)."]}